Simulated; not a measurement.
{"title": "Selective deposition: binding and first reactions of HfCl₄ [hafnium tetrachloride] on amorphous SiO₂ with 4.1 OH per nm²", "notation": "A star marks what is bound to the surface.", "series": [{"series": "Selective deposition: HfCl₄ [hafnium tetrachloride] on each surface", "what_changes": "the surface"}, {"series": "Selective deposition: each precursor on amorphous SiO₂ with 4.1 OH per nm²", "what_changes": "the precursor"}], "method": {"slab": "The slab was cut from a glass that the learned potential PET-MAD-S 1.6 quenched from the melt, and that r²SCAN+rVV10 relaxed to zero stress. Its lower part is held, and the cut bonds there are capped with H or OH. That potential chose which silanols to condense, and annealed the top, and r²SCAN+rVV10 then chose among several forms. For this record DFT relaxed all but the 34 held atoms of the slab's 101 (Si₂₉H₁₂O₆₀), in a periodic cell of 12.05 by 12.04 Å at 91° (1.45 nm²) that is 30 Å high.", "dft": "Plane-wave PAW DFT, with a cutoff of 540 eV (around which the plane waves fade out), the Γ point alone, Gaussian smearing of 0.01 eV and a dipole correction. Each gas is one molecule in a box, at the same cutoff. Structures were converged on r²SCAN+rVV10's own forces, to 0.03 eV/Å unless a doubt says otherwise, by our optimiser, in which a learned potential only chooses the next point. Each energy is then a single point with a search for lower electronic states, magnetic ones included. The values in HSE06-D3(BJ), optB88-vdW, rev-vdW-DF2 and ωB97M-V are such single points on r²SCAN+rVV10's structures, and not those methods' own minima or saddles.", "search_for_poses": "Poses of the whole molecule were proposed by the learned potential PET-MAD-S 1.6.0 and another learned potential, from 208 starts and by brief heating. DFT relaxed 6 of the lowest. The bound state is the lowest that stayed whole, of those and of the reactions' own starts, and a lower one may exist.", "search_for_reactions": "The sorts of reaction were chosen by rule, from the molecule's groups and the face's sites. Each was searched with the potential PET-MAD (PET-MAD-S 1.6, learned from r²SCAN without spin), with D3(BJ) added, from many docked starts at a few sites of each kind and from the lowest poses, by climbing from half-made bonds and by driving them. A second search with a learned potential proposed further paths. DFT followed the likeliest paths of the likeliest sorts, going by their tops and by how firmly their products are held. A product is its own path's, and a lower one may lie at another site. A saddle has a negative curvature in DFT, and was followed down on both sides. No barrier was searched for between the gas, the bound state and a path's own start. A lower path, or another reaction altogether, may exist.", "warnings": "The optimiser's points go through the program's interface for dynamics, which can warn of a trajectory's energy whenever the search jumps to an unrelated structure. A real change of electronic state at a given structure shows against its single point, and is then listed as a doubt.", "states": "All of these are r²SCAN+rVV10's, unless a key names another method. An atom's number is its place in the cell, and a bonded neighbour is any atom within about 1.3 times the sum of the covalent radii, which at a saddle can be a mere contact. Energies count from the surface before the step, with any arriving gas far away. An imaginary wavenumber is from DFT's curvature along a direction that the optimiser's model gave, so its size is a lower limit. A slab's gap and edges are those of the whole thin slab at its k-points, surface states and underside included, so they aren't the material's own. Where a molecule has no bound empty level, its LUMO is a state of its box. The dipole is the whole cell's, and is positive where its positive end is on top. Lists of vibrations hold the other atoms still, and so can give a smaller imaginary one. Positions are those of the molecule and the atoms that hold it, with the vacuum along +z."}, "known_errors": ["This method's transition states missed our check against measurements: r²SCAN+rVV10 put 18 of 19, mostly of small molecules on silicon and metals, lower against the gas than experiments do, and was off by 0.38 eV on average (76% of their mean size, or 3.7 decades in a rate at 250 °C), and rev-vdW-DF2 by 0.30 eV (59%). A second check judged r²SCAN+rVV10's mean errors by pass marks that we fixed beforehand. Its measurements are mostly of small molecules, and its desorptions mostly of weakly bound ones, near 200 K. The 55 free-energy barriers to desorption from metals were 22% off, mostly too high, which passes, but is no better than guessing one value for all (rev-vdW-DF2 was 30% off, mostly too low, and misses). Without Au and Ag r²SCAN+rVV10's error is 32%, which would miss. The 31 on bare oxides and graphite were 18% off, which passes (rev-vdW-DF2 was 29% off, and misses). The 20 prefactors of desorption were 1.5 decades off, mostly too high, which only just passes, but is no better than guessing one value for all. The 16 free-energy barriers to a first reaction on metals were 26% off, mostly too low, which misses (rev-vdW-DF2 was 26% off, mostly too low, and misses). The 14 free-energy barriers to a layer's decomposition on metals were 51% off, mostly too high, which misses, and is no better than guessing one value for all (rev-vdW-DF2 was 50% off, and misses). The worst was four times too high, in a perfect layer that left its fragments no free site, and 3 more layers gave no value. The 10 chances that a precursor reacts at a collision were 4.2 decades off, too high in 8, which misses, and is no better than guessing one value for all (rev-vdW-DF2 was 4.0 decades off, too high in 8, and misses). About half of those references are our estimates from the dose that saturates a face, whereas the calculation is for its best site. The 12 chances that H₂ or CH₄ reacts at a collision with a metal were 1.6 decades off, too high in 12, which passes (rev-vdW-DF2 was 1.0 decades off, too high in 10, and passes). The 43 full layers' densities were 27% off, which misses. On metals the outcome was right for 42 of 43 molecules that react on heating, and 18 of 27 that leave whole, which misses. Another 5 of its slowest cases hadn't ended. No rate was checked for a precursor of Mo, Ru or Hf, on a native oxide, or for any precursor on a layer.", "In r²SCAN+rVV10, 39 bound states moved by 0.02 eV on average (1% of the binding), and by 0.2 eV at most. The tops of 34 fastest reactions moved by 0.11 eV (11% of the barrier): four were lower by 0.1 to 0.5 eV, and three were higher, the worst by 0.8 and 1.2 eV. Once a slower reaction's top fell by 0.5 eV, which made it the fastest. Both searches share their potentials and their rules for sites, so they can miss the same path.", "Outside the rates, energies are electronic ones, extrapolated to no smearing, with no zero-point, thermal or entropy terms and no spin–orbit coupling. They hold for this slab and coverage, and the slab's size wasn't varied for this case.", "The face is one ideal slab, without steps, defects or impurities other than any that its description names, and it carries one such molecule in each cell.", "These are calculated steps on ideal slabs, and no forecast of whether or where a film grows, even where the methods agree. A rule that we built on such steps called 22 of 50 published cases of selective deposition rightly (44%), where always saying “no selectivity” gets 25.", "The SiO₂ slab isn't in its lowest form. The values here count from the slab as it was prepared, unless they say otherwise."], "doubts": ["This is one patch of 1.5 nm² of one glass, whose sites differ from each other and from other patches'. It has strained small rings, and hollows about 5 Å deep."], "binding": {"value": {"quantity": "adsorption energy, which is negative where it binds. With its sign turned it's the barrier to desorption, if none lies in the way of adsorption", "eV": {"r²SCAN+rVV10": -1.32, "HSE06-D3(BJ)": -1.36, "optB88-vdW": -1.28, "rev-vdW-DF2": -1.03, "ωB97M-V": -1.44}, "agreement": "The slab's 5 methods with dispersion agree on the sign, and span 0.41 eV, or 31% of r²SCAN+rVV10's value."}, "relaxed_poses_above_the_lowest_in_r²SCAN+rVV10_eV": "0.00, 0.10, 0.24, 0.29, 0.31, 0.34. These are the relaxations' own energies, before any search for a lower magnetic state.", "held_by": "2 bonds between its Hf and the face's O and 2 hydrogen bonds between its Cl and the face's H", "shortest_distances_Å": {"its Hf to the face's O": 2.32, "its Cl to the face's H": 2.36}, "its_most_stretched_bond": "Hf–Cl, by 6%", "states": {"the surface alone": {"bonded_neighbours_Å": {"O90": "H91 0.96, Si69 1.63", "O94": "H95 0.97, Si72 1.60"}, "bader_charges_e": {"O90": -1.44, "O94": -1.48}, "gap_eV": {"r²SCAN+rVV10": 6.22, "HSE06-D3(BJ)": 7.34}, "band_edges_from_the_vacuum_eV": {"r²SCAN+rVV10": {"highest_filled": -8.15, "lowest_empty": -1.93}, "HSE06-D3(BJ)": {"highest_filled": -9.09, "lowest_empty": -1.75}}, "dipole_e_Å": -0.49}, "the free molecule": {"bonded_neighbours_Å": {"Hf102": "Cl106 2.30, Cl103 2.30, Cl105 2.30, Cl104 2.30"}, "bader_charges_e": {"Hf102": 2.39}, "homo_lumo_gap_eV": {"r²SCAN+rVV10": 5.88, "HSE06-D3(BJ)": 6.82}}, "the bound molecule": {"bonded_neighbours_Å": {"O90": "H91 0.98, Si69 1.67, Hf102 2.32", "O94": "H95 0.97, Si72 1.67, Hf102 2.34", "Hf102": "Cl106 2.31, Cl105 2.32, Cl103 2.41, Cl104 2.44, O90 2.32, O94 2.34"}, "bader_charges_e": {"O90": -1.47, "O94": -1.47, "Hf102": 2.52, "sum over the atoms from the gas": -0.04}, "gap_eV": {"r²SCAN+rVV10": 5.23, "HSE06-D3(BJ)": 6.2}, "dipole_e_Å": -1.16}}, "vibrations": {"method": "r²SCAN+rVV10, harmonic, with imaginary wavenumbers written as negative", "moving_atoms": "H2Cl4HfO2", "zero_point_energy_less_the_reactants_eV": 0.04, "wavenumbers_per_cm": [3583, 3555, 1120, 1055, 708, 668, 600, 538, 381, 375, 370, 343, 312, 300, 262, 236, 150, 140, 134, 123, 107, 82, 75, 60, 58, 43, 30]}, "positions_Å": "Si69 5.81 11.49 14.41; Si72 8.30 6.39 14.70; O90 7.02 10.52 15.02; H91 7.90 10.95 14.95; O94 7.99 8.02 14.92; H95 7.36 8.37 14.27; Hf102 7.29 9.13 16.86; Cl103 9.45 10.20 16.75; Cl104 5.28 7.97 16.11; Cl105 8.02 7.42 18.25; Cl106 6.22 10.66 18.22"}, "reactions": [{"sort": "exchange of its Cl with the face's O–H", "equation": "O–H* + HfCl₄ → O–HfCl₃* + HCl", "reacting_bonds": {"where_the_path's_search_began": "at an OH bonded to one Si, with that group's own hydrogen", "bonds_to_form": ["H95–Cl104", "Hf102–O94"], "bonds_to_break": ["O94–H95"], "bonds_free_to_break_or_stay": ["Hf102–Cl104"]}, "outcome": "One saddle was found on the path.", "values": [{"quantity": "barrier, from the bound molecule to the highest saddle", "eV": {"r²SCAN+rVV10": 0.59, "HSE06-D3(BJ)": 0.63, "optB88-vdW": 0.59, "rev-vdW-DF2": 0.57, "ωB97M-V": 0.72}, "agreement": "The slab's 5 methods with dispersion span 0.15 eV, or 25% of r²SCAN+rVV10's value."}, {"quantity": "energy of the highest saddle, from the reactants apart", "eV": {"r²SCAN+rVV10": -0.73, "HSE06-D3(BJ)": -0.73, "optB88-vdW": -0.69, "rev-vdW-DF2": -0.47, "ωB97M-V": -0.72}, "agreement": "The slab's 5 methods with dispersion agree on the sign, and span 0.26 eV, or 36% of r²SCAN+rVV10's value."}, {"quantity": "reaction energy with all the products on the surface, from the reactants apart", "eV": {"r²SCAN+rVV10": -1.05, "HSE06-D3(BJ)": -1.09, "optB88-vdW": -1.08, "rev-vdW-DF2": -0.82, "ωB97M-V": -1.16}, "agreement": "The slab's 5 methods with dispersion agree on the sign, and span 0.34 eV, or 32% of r²SCAN+rVV10's value."}, {"quantity": "reaction energy with the by-product in the gas, from the reactants apart", "eV": {"r²SCAN+rVV10": -0.56, "HSE06-D3(BJ)": -0.66, "optB88-vdW": -0.59, "rev-vdW-DF2": -0.43, "ωB97M-V": -0.67}, "agreement": "The slab's 5 methods with dispersion agree on the sign, and span 0.24 eV, or 43% of r²SCAN+rVV10's value."}, {"quantity": "desorption energy of the by-product, which includes the surface's relaxation afterwards, with no barrier searched for", "eV": {"r²SCAN+rVV10": 0.5, "HSE06-D3(BJ)": 0.43, "optB88-vdW": 0.49, "rev-vdW-DF2": 0.4, "ωB97M-V": 0.49}, "agreement": "The slab's 5 methods with dispersion agree on the sign, and span 0.10 eV, or 20% of r²SCAN+rVV10's value."}], "states": [{"state": "the path's start", "is": "a minimum", "energy_eV": -1.31, "lengths_Å": {"H95–Cl104": 2.73, "Hf102–O94": 2.34, "O94–H95": 0.98, "Hf102–Cl104": 2.4}, "bonded_neighbours_Å": {"O94": "H95 0.98, Si72 1.67, Hf102 2.34", "H95": "O94 0.98", "Hf102": "O90 2.29, O94 2.34, Cl106 2.31, Cl105 2.36, Cl104 2.40, Cl103 2.42", "Cl104": "Hf102 2.40"}, "bader_charges_e": {"O94": -1.47, "H95": 0.64, "Hf102": 2.52, "Cl104": -0.66, "sum over the atoms from the gas": -0.05}, "gap_eV": {"r²SCAN+rVV10": 5.12, "HSE06-D3(BJ)": 6.09}, "dipole_e_Å": -1.12, "other_bonds_since_the_reactants": "O90–Hf102 formed"}, {"state": "the saddle", "is": "a saddle", "energy_eV": -0.73, "lengths_Å": {"H95–Cl104": 1.43, "Hf102–O94": 2.1, "O94–H95": 1.39, "Hf102–Cl104": 2.78}, "angles_deg": {"O94–H95–Cl104": 151, "Hf102–Cl104–H95": 59, "H95–O94–Hf102": 83, "Cl104–Hf102–O94": 66}, "imaginary_wavenumber_per_cm": 360, "bonded_neighbours_Å": {"O94": "Si72 1.63, Hf102 2.10", "H95": "Cl104 1.43", "Hf102": "O94 2.10, O90 2.25, Cl106 2.33, Cl103 2.33, Cl105 2.36, Cl104 2.78", "Cl104": "H95 1.43, Hf102 2.78"}, "bader_charges_e": {"O94": -1.49, "H95": 0.47, "Hf102": 2.55, "Cl104": -0.52}, "gap_eV": {"r²SCAN+rVV10": 5.34, "HSE06-D3(BJ)": 6.33}, "dipole_e_Å": -0.94, "other_bonds_since_the_reactants": "O90–Hf102 formed"}, {"state": "the path's end", "is": "a minimum", "energy_eV": -1.05, "lengths_Å": {"H95–Cl104": 1.31, "Hf102–O94": 2.0, "O94–H95": 2.82, "Hf102–Cl104": 2.95}, "bonded_neighbours_Å": {"O94": "Si72 1.60, Hf102 2.00", "H95": "Cl104 1.31", "Hf102": "O94 2.00, O90 2.24, Cl103 2.34, Cl106 2.36, Cl105 2.38, Cl104 2.95", "Cl104": "H95 1.31, Hf102 2.95"}, "bader_charges_e": {"O94": -1.52, "H95": 0.37, "Hf102": 2.56, "Cl104": -0.36}, "gap_eV": {"r²SCAN+rVV10": 5.35, "HSE06-D3(BJ)": 6.35}, "dipole_e_Å": -0.97, "other_bonds_since_the_reactants": "O90–Hf102 formed"}, {"state": "the surface after the step", "is": "a minimum", "lengths_Å": {"Hf102–O94": 1.97}, "bonded_neighbours_Å": {"O94": "Si72 1.61, Hf102 1.97", "Hf102": "O94 1.97, O90 2.23, Cl103 2.32, Cl106 2.35, Cl105 2.37"}, "bader_charges_e": {"O94": -1.51, "Hf102": 2.55}, "gap_eV": {"r²SCAN+rVV10": 5.45, "HSE06-D3(BJ)": 6.45}, "band_edges_from_the_vacuum_eV": {"r²SCAN+rVV10": {"highest_filled": -8.31, "lowest_empty": -2.86}, "HSE06-D3(BJ)": {"highest_filled": -8.94, "lowest_empty": -2.5}}, "dipole_e_Å": -0.89, "other_bonds_since_the_reactants": "O90–Hf102 formed"}, {"state": "the leaving gas", "is": "a molecule of HCl", "lengths_Å": {"H95–Cl104": 1.28}, "bonded_neighbours_Å": {"H95": "Cl104 1.28", "Cl104": "H95 1.28"}, "bader_charges_e": {"H95": 0.29, "Cl104": -0.29}, "homo_lumo_gap_eV": {"r²SCAN+rVV10": 7.77, "HSE06-D3(BJ)": 8.29}}], "vibrations_at_its_top": {"method": "r²SCAN+rVV10, harmonic, with imaginary wavenumbers written as negative", "moving_atoms": "H2Cl4HfO2", "zero_point_energy_less_the_reactants_eV": -0.09, "wavenumbers_per_cm": [3554, 1482, 1158, 926, 800, 689, 677, 477, 416, 382, 375, 358, 346, 268, 251, 151, 142, 131, 122, 109, 106, 81, 74, 61, 51, 31, -301]}, "positions_Å": {"the saddle": "Si72 8.28 6.40 14.73; O90 7.07 10.42 14.82; O94 7.76 7.91 15.03; H95 6.37 7.79 15.14; Hf102 7.52 9.20 16.67; Cl103 9.71 10.02 16.81; Cl104 5.16 7.97 15.88; Cl105 7.72 7.45 18.23; Cl106 6.27 10.80 17.81", "the surface after the step": "Si72 8.31 6.45 14.75; O90 7.15 10.42 14.75; O94 8.04 8.01 15.06; Hf102 7.85 9.30 16.55; Cl103 9.97 10.13 17.00; Cl105 7.56 7.55 18.12; Cl106 6.28 10.73 17.57"}}], "rates": {"about": "Rates are by transition-state theory, from each named method's energies on r²SCAN+rVV10's structures, with a value for each temperature. The spread is the range of the methods' logarithms. rev-vdW-DF2 and optB88-vdW are close kin, so their agreement shows little. Gases are ideal, with their translation, rigid rotation, symmetry number and spin. Calculated vibrations are r²SCAN+rVV10's harmonic ones, of the whole molecule and of the surface's light atoms that it engages. A small imaginary one counts as real, and any under 50 cm⁻¹ is raised to that. Every site is taken to cover 0.2 nm², to match the calculated one, to ignore its neighbours and to trap each molecule that strikes it while it's empty. Desorption follows from that by detailed balance. “At once” marks a constant over kT/h, about 10¹³ s⁻¹, where this theory fails and no spread is given. A reaction's rate is how fast an unreacted site is converted for good, if that were its only reaction. A product can fall back until its by-product leaves, or until a further step uses it up, which is assumed to take a second. Only the time that a site spends unreacted is counted, so a rate can exceed that step's. The rate includes the wait for a molecule, so it can't exceed the collisions, and methods that all reach that limit may still differ on the barrier. Tunnelling, other conformers and a weakly bound molecule's free gliding are left out, so the spread isn't the whole error. These are single steps on an ideal face, and not rates of growth.", "celsius": [150, 250, 350, 450], "gas_pressure_Pa": 10, "log10_collisions_with_a_site_per_second": [4.2, 4.1, 4.1, 4.0], "the_whole_molecule": {"vibrations": "calculated", "entropy_of_adsorption_J_per_mol_K_at_250_C_and_1_bar": -182, "desorption": {"log10_prefactor_per_second_at_250_C": 17.4, "arrhenius_activation_energy_eV_at_250_C": {"r²SCAN+rVV10": 1.21, "rev-vdW-DF2": 0.92, "optB88-vdW": 1.16, "HSE06-D3(BJ)": 1.25, "ωB97M-V": 1.33}, "log10_rate_constant_per_second": {"r²SCAN+rVV10": [3.0, 5.7, 7.6, 8.9], "rev-vdW-DF2": [6.4, 8.5, 9.9, 10.9], "optB88-vdW": [3.5, 6.2, 8.0, 9.3], "HSE06-D3(BJ)": [2.5, 5.4, 7.3, 8.7], "ωB97M-V": [1.6, 4.6, 6.7, 8.1], "spread": [4.8, 3.9, 3.2, 2.8]}}, "log10_share_of_sites_taken_if_it_did_not_react": {"r²SCAN+rVV10": [0.0, -1.6, -3.5, -4.9], "rev-vdW-DF2": [-2.3, -4.4, -5.9, -6.9], "optB88-vdW": [-0.1, -2.1, -3.9, -5.2], "HSE06-D3(BJ)": [0.0, -1.3, -3.2, -4.6], "ωB97M-V": [0.0, -0.6, -2.6, -4.1], "spread": [2.3, 3.8, 3.3, 2.8]}}, "reactions": [{"equation": "O–H* + HfCl₄ → O–HfCl₃* + HCl", "vibrations": "calculated", "over_its_transition_state_from_the_bound_molecule": {"log10_prefactor_per_second_at_250_C": 12.5, "arrhenius_activation_energy_eV_at_250_C": {"r²SCAN+rVV10": 0.47, "rev-vdW-DF2": 0.44, "optB88-vdW": 0.46, "HSE06-D3(BJ)": 0.5, "ωB97M-V": 0.6}, "log10_rate_constant_per_second": {"r²SCAN+rVV10": [7.0, 8.0, 8.8, 9.3], "rev-vdW-DF2": [7.3, 8.3, 9.0, 9.5], "optB88-vdW": [7.1, 8.1, 8.8, 9.4], "HSE06-D3(BJ)": [6.6, 7.7, 8.5, 9.1], "ωB97M-V": [5.4, 6.8, 7.7, 8.4], "spread": [1.9, 1.5, 1.3, 1.1]}}, "log10_reverse_rate_constant_per_second": {"r²SCAN+rVV10": [9.3, 9.9, 10.3, 10.7], "rev-vdW-DF2": [8.9, 9.6, 10.1, 10.4], "optB88-vdW": [8.5, 9.3, 9.8, 10.2], "HSE06-D3(BJ)": [8.9, 9.6, 10.1, 10.4], "ωB97M-V": [7.8, 8.7, 9.4, 9.8], "spread": [1.5, 1.2, 0.9, 0.9]}, "desorption_of_its_by_product": {"log10_prefactor_per_second_at_250_C": 15.6, "arrhenius_activation_energy_eV_at_250_C": {"r²SCAN+rVV10": 0.42, "rev-vdW-DF2": 0.32, "optB88-vdW": 0.41, "HSE06-D3(BJ)": 0.35, "ωB97M-V": 0.41}, "log10_rate_constant_per_second": {"r²SCAN+rVV10": [10.6, 11.6, 12.2, 12.7], "rev-vdW-DF2": [11.8, 12.6, 13.0, "at once"], "optB88-vdW": [10.7, 11.7, 12.3, 12.7], "HSE06-D3(BJ)": [11.4, 12.2, 12.8, 13.1], "ωB97M-V": [10.7, 11.7, 12.3, 12.7], "spread": [1.2, 1.0, 0.8, null]}}, "log10_chance_that_a_colliding_molecule_reacts_before_it_leaves": {"r²SCAN+rVV10": [0.0, 0.0, 0.0, -0.2], "rev-vdW-DF2": [-0.1, -0.4, -1.0, -1.5], "optB88-vdW": [0.0, 0.0, -0.1, -0.3], "HSE06-D3(BJ)": [0.0, 0.0, 0.0, -0.1], "ωB97M-V": [0.0, 0.0, 0.0, -0.2], "spread": [0.1, 0.4, 1.0, 1.4]}, "log10_rate_per_site_per_second": {"r²SCAN+rVV10": [4.2, 4.1, 4.0, 3.9], "rev-vdW-DF2": [4.1, 3.7, 3.1, 2.6], "optB88-vdW": [4.2, 4.1, 4.0, 3.8], "HSE06-D3(BJ)": [4.2, 4.1, 4.0, 3.9], "ωB97M-V": [4.1, 4.1, 4.0, 3.9], "spread": [0.1, 0.4, 0.9, 1.3]}}]}, "run_times": ["placing of the adsorbate's starts, by geometry alone: 3 s on 4 vCPUs (AMD EPYC).", "relaxations with a learned potential, and not DFT, 2 runs (106 atoms): 1 to 34 s each on one shared H100.", "anneals by molecular dynamics, and relaxations with a learned potential, and not DFT, 2 runs (104 to 106 atoms): 40 to 54 s each on one shared H100.", "search for poses with the learned potential PET-MAD-S 1.6.0 and D3 (106 atoms): 1,541 s on 16 vCPUs (AMD EPYC).", "r²SCAN+rVV10 relaxation, with the learned potential PET-MAD choosing the steps, 10 runs (101 to 106 atoms): 36 to 81 s each on 16 vCPUs (AMD EPYC).", "r²SCAN+rVV10 single point, with a search for lower electronic states, 8 runs (101 to 106 atoms): 43 to 87 s each on 16 vCPUs (AMD EPYC).", "r²SCAN+rVV10 relaxation of a molecule in the DFT code, with the learned potential PET-MAD choosing the steps, 2 runs (2 to 5 atoms): 11 to 19 s each on 8 vCPUs (AMD EPYC).", "r²SCAN+rVV10 single point of a molecule in the DFT code, with a search for lower electronic states, 2 runs (2 to 5 atoms): 15 to 35 s each on 8 vCPUs (AMD EPYC).", "search for the step's paths with the learned potential PET-MAD and D3(BJ) (106 atoms): 4,004 s on 16 vCPUs (AMD EPYC).", "first guesses at the step's saddles with the learned potential PET-MAD and D3(BJ) (106 atoms): 421 s on 16 vCPUs (AMD EPYC).", "searches for saddles and their ends with a learned potential, and not DFT, 3 runs (106 atoms): 24 to 224 s each on one shared H100.", "turning groups about their bonds, with no energies: 2 s on 4 vCPUs (Intel Xeon).", "checks of the proposed structures with the learned potential PET-MAD and D3(BJ) (106 atoms): 542 s on 8 vCPUs (AMD EPYC).", "r²SCAN+rVV10 search for saddles and their ends in the DFT code, with the learned potential PET-MAD choosing the steps (106 atoms): 869 s on 16 vCPUs (AMD EPYC).", "rev-vdW-DF2 single point of a molecule in the DFT code, with a search for lower electronic states, 2 runs (2 to 5 atoms): 15 to 25 s each on 8 vCPUs (AMD EPYC).", "optB88-vdW single point of a molecule in the DFT code, with a search for lower electronic states, 2 runs (2 to 5 atoms): 16 to 25 s each on 8 vCPUs (AMD EPYC).", "HSE06-D3(BJ) single point of a molecule in the DFT code, with a search for lower electronic states, 2 runs (2 to 5 atoms): 11 to 31 s each on 8 vCPUs (AMD EPYC).", "ωB97M-V single point of a molecule in the DFT code, with a search for lower electronic states, 2 runs (2 to 5 atoms): 38 to 54 s each on 8 vCPUs (AMD EPYC).", "rev-vdW-DF2 single point, with a search for lower electronic states, 2 runs (101 to 106 atoms): 30 to 43 s each on 16 vCPUs (AMD EPYC).", "optB88-vdW single point, with a search for lower electronic states, 2 runs (101 to 106 atoms): 28 to 37 s each on 16 vCPUs (AMD EPYC).", "HSE06-D3(BJ) single point, with a search for lower electronic states, 2 runs (101 to 106 atoms): 15 to 16 s each on one H200.", "ωB97M-V single point, with a search for lower electronic states, 2 runs (101 to 106 atoms): 32 to 36 s each on one H200.", "rev-vdW-DF2 single points on 4 structures in the DFT code, with a search for lower electronic states (106 atoms): 164 s on 16 vCPUs (AMD EPYC).", "optB88-vdW single points on 4 structures in the DFT code, with a search for lower electronic states (106 atoms): 140 s on 16 vCPUs (AMD EPYC).", "HSE06-D3(BJ) single points on 4 structures in the DFT code, with a search for lower electronic states (106 atoms): 47 s on one H200.", "ωB97M-V single points on 4 structures in the DFT code, with a search for lower electronic states (106 atoms): 108 s on one H200.", "r²SCAN+rVV10 force constants by finite differences in the DFT code, 6 runs (101 to 106 atoms): 188 to 808 s each on 16 vCPUs (AMD EPYC).", "r²SCAN+rVV10 force constants by finite differences in the DFT code, 2 runs (2 to 5 atoms): 33 to 127 s each on 8 vCPUs (AMD EPYC)."]}